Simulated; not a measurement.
{"material": "amorphous Al₀.₉Ga₀.₁O₁.₅ on 4H-SiC", "family": "amorphous insulators on GaN and silicon carbide", "design": {"channel": "4H-SiC", "host": "Al", "guest": "Ga", "share": 0.1, "nitrogen": 0}, "what": "one cell of amorphous Al₀.₉Ga₀.₁O₁.₅", "formula": "Al45Ga5O75", "method": "Quenched from the melt with the learned potential PET-MAD, which also gave the vibrations, and relaxed with its cell in r²SCAN (our DFT code). The gap with vibrations is from one snapshot, so its difference from the gap at rest is noisy. A gap is at Γ. It passes over one filled level for every 20 anions, and up to as many empty ones that are spread over fewer than ten atoms. Our DFT code is version 0.2.0, and VASP is version 6.6.1, in our patched build r10. PET-MAD gives forces in two ways, as the gradient of its energy and by a quicker direct prediction, which needn't agree with it. This cell was quenched with the gradient, and the glasses in the method's own check against measurements with the direct forces. The optical permittivity is from r²SCAN in VASP.", "check_against_measurements": {"summary": "Barriers for holes were compared with 18 photoemission values from three groups, mostly of simple oxides on GaN. A change of insulator within one group's values was 0.63 eV off, against 1.03 eV for predicting no change, but among the metal oxides alone it was hardly better than predicting no change. Barriers for electrons failed the same check (1.6 eV off, no better than no change), and oxynitrides, the interface's own dipole and the other properties are unchecked.", "properties": {"barrier for holes": {"bar": "missed, with an error in a change of 0.63 eV, where 0.5 was allowed and predicting no change gives 1.03", "least_change_taken_as_resolved": "0.65 eV"}}, "failed": {"barrier for electrons": "an error in a change of 1.63 eV, against a bar of 0.50 and 1.60 for predicting no change"}}, "known_limit": "Against 12 measured cases on GaN and SiC, ten of this method's conduction edges were within about 0.8 eV, as often high as low. MgO's was about 3 eV too low, and that of an oxide of Al and Ti 1.5 eV too high. So a change in the barrier for electrons between insulators was no better than predicting none.", "caveats": ["By our own rule, a cell is partly crystallised if its cations' strongest Bragg peak is over half a perfect crystal's. Glassy ones have 0.15 to 0.4 of it, and some lie between.", "The hybrid's gaps of these glasses can miss those of real films by about 2 eV either way. Silica's is 9.9 eV against a measured 8.9 (Afanas'ev and Stesmans, 2000), and MgO's barriers on GaN are 2.3 eV for holes and 0.1 for electrons, against a measured 1.2 and 2.8 (Supardan and colleagues, 2019)."], "quench_ps": 13.8, "partly_crystallised": false, "density_g_cm3": 3.36, "optical_permittivity_zz": 2.83, "gap_ev": {"r2scan": 4.064, "hse06": 5.18, "dielectric_dependent_pbe0": 6.987, "dielectric_dependent_pbe0_with_vibrations": 6.809}, "cations": {"Al": {"anions_around": 4.556, "median_bond_angstrom": 1.813}, "Ga": {"anions_around": 4.8, "median_bond_angstrom": 1.931}}, "largest_force_left_ev_angstrom": 0.036, "structure_from_learned_potential": {"lattice_angstrom": [[11.107, 0.0, 0.0], [0.0, 11.107, 0.0], [0.0, 0.0, 11.107]], "sites_fractional": [["O", 0.6369, 0.435, 0.9349], ["O", 0.1029, 0.7795, 0.3283], ["O", 0.1846, 0.376, 0.2462], ["O", 0.6932, 0.8375, 0.7449], ["Al", 0.2556, 0.6144, 0.5825], ["O", 0.0309, 0.559, 0.1937], ["Al", 0.5949, 0.5947, 0.9516], ["O", 0.5152, 0.197, 0.4161], ["Al", 0.8699, 0.5721, 0.1858], ["O", 0.4628, 0.8436, 0.6472], ["O", 0.5754, 0.6321, 0.7799], ["O", 0.9103, 0.9318, 0.2784], ["Al", 0.7773, 0.7902, 0.8697], ["O", 0.9765, 0.4942, 0.8548], ["Al", 0.4362, 0.0427, 0.403], ["O", 0.4641, 0.0822, 0.2441], ["Al", 0.2933, 0.0955, 0.6673], ["Al", 0.9129, 0.0148, 0.8533], ["Al", 0.4982, 0.5454, 0.4425], ["Al", 0.0882, 0.4327, 0.5606], ["Al", 0.3759, 0.8043, 0.5254], ["Ga", 0.0919, 0.4148, 0.924], ["Al", 0.9015, 0.0045, 0.5777], ["Al", 0.0939, 0.8516, 0.6583], ["O", 0.2787, 0.6691, 0.1556], ["Al", 0.1828, 0.1855, 0.466], ["Al", 0.6631, 0.8066, 0.1348], ["O", 0.7867, 0.3213, 0.4885], ["Al", 0.8616, 0.557, 0.4806], ["O", 0.1017, 0.3023, 0.0428], ["O", 0.0384, 0.0485, 0.1204], ["Al", 0.5009, 0.0379, 0.8458], ["O", 0.4176, 0.4158, 0.8334], ["O", 0.9647, 0.945, 0.7159], ["Ga", 0.1486, 0.9138, 0.0688], ["O", 0.9785, 0.5518, 0.5869], ["Al", 0.6926, 0.6766, 0.6795], ["Al", 0.4545, 0.7415, 0.7766], ["O", 0.6729, 0.8533, 0.2979], ["O", 0.2183, 0.9409, 0.7018], ["O", 0.575, 0.534, 0.1102], ["O", 0.6419, 0.3551, 0.2718], ["Al", 0.9614, 0.5974, 0.7433], ["Al", 0.6746, 0.3922, 0.5767], ["O", 0.1459, 0.0577, 0.3653], ["O", 0.6593, 0.3115, 0.7086], ["O", 0.3104, 0.9121, 0.115], ["O", 0.5051, 0.7583, 0.1509], ["O", 0.7369, 0.9486, 0.0949], ["O", 0.8265, 0.6679, 0.7717], ["O", 0.4003, 0.6446, 0.514], ["Al", 0.2999, 0.3647, 0.7421], ["Al", 0.9088, 0.2411, 0.5505], ["O", 0.5927, 0.0408, 0.7074], ["O", 0.5231, 0.4144, 0.5273], ["O", 0.0775, 0.7114, 0.7478], ["O", 0.7191, 0.1268, 0.3158], ["O", 0.9353, 0.2491, 0.2539], ["O", 0.7743, 0.9369, 0.5158], ["Ga", 0.0218, 0.3935, 0.2821], ["O", 0.5177, 0.0275, 0.0109], ["Al", 0.6641, 0.3942, 0.1023], ["Al", 0.6707, 0.0854, 0.0216], ["Al", 0.1274, 0.6867, 0.1958], ["O", 0.7339, 0.5402, 0.5781], ["Al", 0.1105, 0.1412, 0.0041], ["O", 0.1792, 0.3026, 0.8236], ["O", 0.3762, 0.2529, 0.6636], ["Al", 0.5615, 0.3401, 0.8368], ["O", 0.5606, 0.9708, 0.4679], ["O", 0.8191, 0.725, 0.1645], ["O", 0.6785, 0.7311, 0.9807], ["O", 0.3633, 0.3936, 0.0755], ["O", 0.044, 0.7952, 0.1066], ["O", 0.9394, 0.1127, 0.462], ["O", 0.5744, 0.188, 0.87], ["Ga", 0.7871, 0.291, 0.3194], ["O", 0.7694, 0.0822, 0.8875], ["Al", 0.6169, 0.9074, 0.6139], ["Al", 0.3619, 0.4968, 0.9634], ["Al", 0.2798, 0.932, 0.8507], ["Al", 0.2695, 0.4444, 0.3584], ["O", 0.5986, 0.621, 0.3461], ["O", 0.6447, 0.2207, 0.1041], ["O", 0.4058, 0.5101, 0.3158], ["Al", 0.366, 0.7653, 0.0564], ["Al", 0.2012, 0.6705, 0.843], ["O", 0.2352, 0.7903, 0.9369], ["Al", 0.9549, 0.8191, 0.3819], ["O", 0.8375, 0.1383, 0.6618], ["O", 0.059, 0.3172, 0.4475], ["Al", 0.6979, 0.9867, 0.3836], ["O", 0.2108, 0.534, 0.9246], ["O", 0.8934, 0.878, 0.9408], ["O", 0.4339, 0.8714, 0.8712], ["Al", 0.4916, 0.6101, 0.2166], ["Al", 0.8919, 0.8717, 0.1147], ["O", 0.213, 0.7737, 0.5471], ["Al", 0.6897, 0.7384, 0.4014], ["O", 0.1794, 0.5339, 0.4532], ["O", 0.2695, 0.154, 0.0882], ["Al", 0.6986, 0.153, 0.7544], ["O", 0.1473, 0.1585, 0.6267], ["O", 0.3521, 0.0757, 0.8129], ["Ga", 0.9908, 0.0854, 0.2894], ["O", 0.8495, 0.705, 0.4191], ["Al", 0.5816, 0.2, 0.2642], ["O", 0.327, 0.0973, 0.5099], ["O", 0.3156, 0.6675, 0.7336], ["O", 0.4312, 0.6404, 0.9556], ["Al", 0.3916, 0.0488, 0.1088], ["O", 0.1627, 0.0049, 0.9331], ["O", 0.8806, 0.4816, 0.3415], ["Al", 0.4286, 0.2753, 0.5157], ["Al", 0.2457, 0.3071, 0.1176], ["O", 0.0039, 0.1479, 0.8722], ["O", 0.6395, 0.7484, 0.5472], ["O", 0.2149, 0.4704, 0.6576], ["Al", 0.0649, 0.2234, 0.7469], ["O", 0.2923, 0.3117, 0.4427], ["O", 0.0252, 0.8921, 0.5098], ["O", 0.341, 0.8977, 0.4012], ["O", 0.8109, 0.4505, 0.1145], ["O", 0.9902, 0.3293, 0.6574], ["Al", 0.1793, 0.8945, 0.4142]]}, "structure_after_r2scan": {"lattice_angstrom": [[11.143, 0.02, 0.175], [0.02, 10.908, 0.162], [0.175, 0.162, 11.238]], "sites_fractional": [["O", 0.6363, 0.435, 0.9343], ["O", 0.1048, 0.7821, 0.329], ["O", 0.1867, 0.3767, 0.2477], ["O", 0.6973, 0.8395, 0.7401], ["Al", 0.257, 0.6171, 0.5835], ["O", 0.0273, 0.5589, 0.1988], ["Al", 0.5953, 0.5971, 0.9515], ["O", 0.5086, 0.1995, 0.4058], ["Al", 0.8661, 0.5698, 0.1866], ["O", 0.4629, 0.8454, 0.6479], ["O", 0.5755, 0.633, 0.7813], ["O", 0.9066, 0.9339, 0.2827], ["Al", 0.7786, 0.7909, 0.8654], ["O", 0.9756, 0.4889, 0.8521], ["Al", 0.4372, 0.0433, 0.3988], ["O", 0.4675, 0.0794, 0.2402], ["Al", 0.293, 0.0935, 0.668], ["Al", 0.9125, 0.0152, 0.853], ["Al", 0.4976, 0.5442, 0.4423], ["Al", 0.0906, 0.4353, 0.5593], ["Al", 0.3847, 0.8085, 0.5241], ["Ga", 0.0902, 0.4131, 0.9245], ["Al", 0.8989, 0.0034, 0.5796], ["Al", 0.0943, 0.8538, 0.6587], ["O", 0.2713, 0.6652, 0.1546], ["Al", 0.1831, 0.1829, 0.4675], ["Al", 0.6607, 0.8084, 0.1335], ["O", 0.7844, 0.3187, 0.4901], ["Al", 0.8617, 0.5557, 0.4804], ["O", 0.1044, 0.3029, 0.0467], ["O", 0.0405, 0.0526, 0.126], ["Al", 0.4985, 0.0343, 0.846], ["O", 0.4156, 0.4119, 0.8331], ["O", 0.965, 0.9465, 0.7167], ["Ga", 0.1481, 0.9176, 0.077], ["O", 0.978, 0.5544, 0.5835], ["Al", 0.694, 0.6775, 0.679], ["Al", 0.4518, 0.74, 0.7767], ["O", 0.6696, 0.8543, 0.2979], ["O", 0.2165, 0.9399, 0.708], ["O", 0.5846, 0.5362, 0.1094], ["O", 0.6445, 0.3565, 0.2657], ["Al", 0.9605, 0.594, 0.7397], ["Al", 0.6727, 0.3914, 0.5777], ["O", 0.1489, 0.0572, 0.3668], ["O", 0.6588, 0.3135, 0.7119], ["O", 0.3094, 0.9087, 0.1134], ["O", 0.5033, 0.7568, 0.1512], ["O", 0.7374, 0.9522, 0.095], ["O", 0.8259, 0.6655, 0.7698], ["O", 0.4029, 0.6455, 0.515], ["Al", 0.3008, 0.3628, 0.7423], ["Al", 0.9119, 0.2441, 0.5496], ["O", 0.5915, 0.0433, 0.7068], ["O", 0.5243, 0.4102, 0.5255], ["O", 0.0776, 0.7083, 0.7451], ["O", 0.7198, 0.1298, 0.3146], ["O", 0.9369, 0.2517, 0.2578], ["O", 0.7719, 0.9421, 0.5165], ["Ga", 0.0226, 0.3951, 0.2842], ["O", 0.5175, 0.0197, 0.0102], ["Al", 0.6707, 0.394, 0.0983], ["Al", 0.6666, 0.0867, 0.016], ["Al", 0.1236, 0.6874, 0.1986], ["O", 0.7345, 0.5396, 0.58], ["Al", 0.1096, 0.1439, 0.0037], ["O", 0.1777, 0.2987, 0.8245], ["O", 0.3745, 0.2521, 0.6599], ["Al", 0.5619, 0.3406, 0.8404], ["O", 0.5598, 0.9726, 0.4679], ["O", 0.8128, 0.7239, 0.1634], ["O", 0.6768, 0.7354, 0.978], ["O", 0.3665, 0.3927, 0.0768], ["O", 0.0396, 0.7978, 0.1113], ["O", 0.9445, 0.1135, 0.4648], ["O", 0.5738, 0.1847, 0.8732], ["Ga", 0.7863, 0.2959, 0.3218], ["O", 0.7677, 0.0802, 0.884], ["Al", 0.618, 0.9108, 0.6123], ["Al", 0.3597, 0.4943, 0.9611], ["Al", 0.277, 0.931, 0.8539], ["Al", 0.2689, 0.4482, 0.3555], ["O", 0.6034, 0.6175, 0.3466], ["O", 0.6432, 0.2214, 0.0996], ["O", 0.409, 0.5117, 0.3175], ["Al", 0.3637, 0.7604, 0.057], ["Al", 0.1978, 0.6712, 0.8422], ["O", 0.2323, 0.7871, 0.9372], ["Al", 0.9572, 0.8217, 0.386], ["O", 0.8371, 0.1387, 0.6615], ["O", 0.0555, 0.3233, 0.4483], ["Al", 0.6999, 0.9864, 0.3821], ["O", 0.2095, 0.5314, 0.9239], ["O", 0.8927, 0.8751, 0.9401], ["O", 0.4317, 0.8693, 0.871], ["Al", 0.5026, 0.6061, 0.2183], ["Al", 0.8879, 0.8719, 0.1157], ["O", 0.218, 0.7804, 0.547], ["Al", 0.6904, 0.7365, 0.401], ["O", 0.1835, 0.5394, 0.4537], ["O", 0.2723, 0.1521, 0.0897], ["Al", 0.6984, 0.1522, 0.7535], ["O", 0.1477, 0.1596, 0.6279], ["O", 0.3513, 0.0757, 0.8116], ["Ga", 0.9917, 0.0866, 0.2931], ["O", 0.8499, 0.7063, 0.4176], ["Al", 0.5838, 0.2007, 0.2584], ["O", 0.3275, 0.0941, 0.5109], ["O", 0.3152, 0.666, 0.7341], ["O", 0.4315, 0.6381, 0.9574], ["Al", 0.3935, 0.0461, 0.1104], ["O", 0.1629, 0.007, 0.9378], ["O", 0.8718, 0.4811, 0.3414], ["Al", 0.4255, 0.273, 0.5115], ["Al", 0.2468, 0.3058, 0.1204], ["O", 0.0014, 0.1489, 0.8754], ["O", 0.6402, 0.7489, 0.5467], ["O", 0.2149, 0.4694, 0.6564], ["Al", 0.0638, 0.2243, 0.7475], ["O", 0.289, 0.3133, 0.4436], ["O", 0.0222, 0.8873, 0.5137], ["O", 0.347, 0.8974, 0.3962], ["O", 0.8175, 0.4487, 0.11], ["O", 0.9899, 0.3301, 0.6568], ["Al", 0.1855, 0.8912, 0.4132]]}, "run_times": ["r²SCAN and HSE06 on the channel's crystal in our DFT code (8 atoms): 8 s on 16 vCPUs (Intel Xeon).", "melt and quench of the insulator on the channel with PET-MAD, 10 runs (295 atoms): 742 to 1,776 s each on 16 vCPUs (AMD EPYC, Intel Xeon).", "r²SCAN relaxation of the stack in our DFT code, 10 runs (391 atoms): 136 to 363 s each on 16 vCPUs (AMD EPYC, Intel Xeon).", "melt, quench and vibrations of the glass with PET-MAD, on its energy's gradient, 6 runs (125 atoms): 6,760 to 6,919 s each on 4 vCPUs (AMD EPYC).", "r²SCAN relaxation of the glass in our DFT code, 6 runs (125 atoms): 109 to 301 s each on 16 vCPUs (AMD EPYC).", "levels of the glass in our DFT code, once with HSE06 and twice with dielectric-dependent PBE0, 6 runs (125 atoms): 171 to 451 s each on 16 vCPUs (AMD EPYC, Intel Xeon)."]}